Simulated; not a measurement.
{"series": "A metal's adatom takes a ligand from the terrace and desorbs (the metal and its face: Ru on Ru(0001); the element that it takes: Cl; the atoms of that element that it already has: 0; its other ligands, which are O atoms: 2)", "what_changes": "the atoms of that element on the cell's terrace", "about": "These values are gathered from the members' own records, and the series may have further members that aren't given here. A pair of members is compared in the methods that have both. The methods disagree on it if two put it in opposite orders, each by more than any stated margin, and it's otherwise too close to tell if one is within that margin. Signs are counted likewise. A percentage is null where the mean size is within the margin. Agreement between methods doesn't show that they're right.", "quantities": [{"quantity": "the barrier to the ligand's uptake, from the lowest earlier minimum, in eV", "methods_and_checks": ["Plane-wave PAW DFT on slabs in the DFT code, with no zero-point terms. A learned potential proposed the structures, r²SCAN+rVV10 converged them, and any other method is a single point on those. This sort of step hasn't been checked against measurements. In a related check of 14 measured bonds of H, O, Cl and I atoms to metals, r²SCAN+rVV10 overbound by a mean 12% (28% in the four with a halogen), where RPBE erred by 5%. RPBE has no dispersion term, so can put a state that dispersion binds, as it does a large adsorbed molecule, far too high. The methods' agreement is therefore also counted without it. Each member's path starts from just one arrangement. So a difference of several tenths of an eV, or as much as a barrier itself, may only reflect the side from which the ligand comes, or a missed path."], "members": [{"member": "1", "note": "Its own record lists a doubt. It counts from a form of the surface 0.11 eV below the prepared one. The barrier counts from before a move of 2.7 Å to the path's start, whose own saddle wasn't located. Its path ends 0.32 eV above the lowest adsorbed product found. ", "r²SCAN+rVV10": 1.16, "rev-vdW-DF2": 1.13}, {"member": "4", "note": "Its own record lists a doubt. The barrier counts from before a move of 1.0 Å to the path's start, whose own saddle wasn't located. ", "r²SCAN+rVV10": 0.66, "rev-vdW-DF2": 0.64, "RPBE": 0.43}, {"member": "6", "note": "The path rises with no saddle."}]}, {"quantity": "the reaction energy of the ligand's uptake, to the lowest adsorbed product found, in eV", "methods_and_checks": ["Plane-wave PAW DFT on slabs in the DFT code, with no zero-point terms. A learned potential proposed the structures, r²SCAN+rVV10 converged them, and any other method is a single point on those. This sort of step hasn't been checked against measurements. In a related check of 14 measured bonds of H, O, Cl and I atoms to metals, r²SCAN+rVV10 overbound by a mean 12% (28% in the four with a halogen), where RPBE erred by 5%. RPBE has no dispersion term, so can put a state that dispersion binds, as it does a large adsorbed molecule, far too high. The methods' agreement is therefore also counted without it."], "members": [{"member": "1", "note": "Its own record lists a doubt. It counts from a form of the surface 0.11 eV below the prepared one.", "r²SCAN+rVV10": 0.74, "rev-vdW-DF2": 0.64}, {"member": "4", "note": "Its own record lists a doubt.", "r²SCAN+rVV10": 0.46, "rev-vdW-DF2": 0.43, "RPBE": 0.19}, {"member": "6", "note": "Its own record lists a doubt.", "r²SCAN+rVV10": 0.0, "rev-vdW-DF2": 0.06, "RPBE": 0.03}]}, {"quantity": "the desorption energy of the lowest adsorbed product found, in eV", "methods_and_checks": ["Plane-wave PAW DFT on slabs in the DFT code, with no zero-point terms. A learned potential proposed the structures, r²SCAN+rVV10 converged them, and any other method is a single point on those. This sort of step hasn't been checked against measurements. In a related check of 14 measured bonds of H, O, Cl and I atoms to metals, r²SCAN+rVV10 overbound by a mean 12% (28% in the four with a halogen), where RPBE erred by 5%. RPBE has no dispersion term, so can put a state that dispersion binds, as it does a large adsorbed molecule, far too high. The methods' agreement is therefore also counted without it."], "members": [{"member": "1", "note": "Its own record lists a doubt.", "r²SCAN+rVV10": 5.0, "rev-vdW-DF2": 4.56, "RPBE": 3.04}, {"member": "4", "note": "Its own record lists a doubt.", "r²SCAN+rVV10": 4.9, "rev-vdW-DF2": 4.47, "RPBE": 2.85}, {"member": "6", "note": "Its own record lists a doubt.", "r²SCAN+rVV10": 4.24, "rev-vdW-DF2": 3.87, "RPBE": 2.22}], "agreement": {"margin": 0.03, "all methods but RPBE": {"on_each_member's_sign": {"agree": 3, "disagree": 0}, "on_each_pair's_order": {"agree": 3, "disagree": 0}}, "all methods": {"on_each_member's_sign": {"agree": 3, "disagree": 0}, "on_each_pair's_order": {"agree": 3, "disagree": 0}}, "rev-vdW-DF2 against r²SCAN+rVV10": {"on_each_member's_sign": {"agree": 3, "disagree": 0}, "on_each_pair's_order": {"agree": 3, "disagree": 0}, "mean_difference": -0.413, "mean_absolute_difference_as_percent_of_the_mean_size": 8.8, "mean_absolute_difference_in_changes_between_members_as_percent_of_their_mean_size": 9.2}, "RPBE against r²SCAN+rVV10": {"on_each_member's_sign": {"agree": 3, "disagree": 0}, "on_each_pair's_order": {"agree": 3, "disagree": 0}, "mean_difference": -2.01, "mean_absolute_difference_as_percent_of_the_mean_size": 42.6, "mean_absolute_difference_in_changes_between_members_as_percent_of_their_mean_size": 11.8}}}, {"quantity": "the reaction energy, to the product in the gas, in eV", "methods_and_checks": ["Plane-wave PAW DFT on slabs in the DFT code, with no zero-point terms. A learned potential proposed the structures, r²SCAN+rVV10 converged them, and any other method is a single point on those. This sort of step hasn't been checked against measurements. In a related check of 14 measured bonds of H, O, Cl and I atoms to metals, r²SCAN+rVV10 overbound by a mean 12% (28% in the four with a halogen), where RPBE erred by 5%. RPBE has no dispersion term, so can put a state that dispersion binds, as it does a large adsorbed molecule, far too high. The methods' agreement is therefore also counted without it."], "members": [{"member": "1", "note": "Its own record lists a doubt. It counts from a form of the surface 0.11 eV below the prepared one.", "r²SCAN+rVV10": 5.74, "rev-vdW-DF2": 5.2, "RPBE": 3.35}, {"member": "4", "note": "Its own record lists a doubt.", "r²SCAN+rVV10": 5.36, "rev-vdW-DF2": 4.89, "RPBE": 3.04}, {"member": "6", "note": "Its own record lists a doubt.", "r²SCAN+rVV10": 4.24, "rev-vdW-DF2": 3.92, "RPBE": 2.25}], "agreement": {"margin": 0.03, "all methods but RPBE": {"on_each_member's_sign": {"agree": 3, "disagree": 0}, "on_each_pair's_order": {"agree": 3, "disagree": 0}}, "all methods": {"on_each_member's_sign": {"agree": 3, "disagree": 0}, "on_each_pair's_order": {"agree": 3, "disagree": 0}}, "rev-vdW-DF2 against r²SCAN+rVV10": {"on_each_member's_sign": {"agree": 3, "disagree": 0}, "on_each_pair's_order": {"agree": 3, "disagree": 0}, "mean_difference": -0.443, "mean_absolute_difference_as_percent_of_the_mean_size": 8.7, "mean_absolute_difference_in_changes_between_members_as_percent_of_their_mean_size": 14.7}, "RPBE against r²SCAN+rVV10": {"on_each_member's_sign": {"agree": 3, "disagree": 0}, "on_each_pair's_order": {"agree": 3, "disagree": 0}, "mean_difference": -2.23, "mean_absolute_difference_as_percent_of_the_mean_size": 43.7, "mean_absolute_difference_in_changes_between_members_as_percent_of_their_mean_size": 26.7}}}]}